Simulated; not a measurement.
{"formula": "Ce2InGe2", "space_group": "P4/mbm", "property": "phonon-limited electrical resistivity", "method": {"name": "An attempt at harmonic phonons and their coupling to each spin's electrons by linear response in PBEsol, without spin–orbit coupling, and then at the Boltzmann equation with the spins held as they came out, whose result our own script scales to the converged plasma energies", "program": "dft"}, "notes": ["Magnons and disorder of the spins are left out. They add to the resistivity and mix the two spins' currents, the more so the nearer the ordering temperature is, which isn't calculated here. PBEsol treats the f electrons of Ce as ordinary band electrons, which is wrong where they are nearly localised. Spin–orbit coupling, which mixes the spins, is left out too, and may matter with Ce.", "These numbers are for spins that are held in order, which can itself make directions differ. If the real crystal orders only below 300 K, or not at all, then at 300 K its current isn't polarised, and any disordered moments may scatter more than the phonons do.", "It's in PBEsol since we don't run r²SCAN's linear response on magnets.", "The remaining notes are on the crystal's structure and ground state.", "r²SCAN leaves the 4f electron of trivalent Ce at the Fermi level, which can make an insulator a metal. A partly filled 4f shell has several states in r²SCAN, and a calculation can end in one that is up to 0.1 eV per atom above the lowest.", "r²SCAN can give a metal moments that are too large, or that the real one lacks, and can choose the wrong order."], "caution": "Some of these results are doubtful; see the notes after them.", "values": {"resistivity_300K_microohm_cm": null}, "structure": {"cell": {"a": 7.578, "c": 4.37}, "sites": [["Ce", "4g", 0.1814, 0.6814, 0], ["In", "2b", 0, 0, 0.5], ["Ge", "4h", 0.3832, 0.8832, 0.5]], "relaxed_in": "r²SCAN", "starting_structure": "a measured one from the Crystallography Open Database"}, "ground_state": {"method": "r²SCAN", "program": "dft", "energy_above_hull_meV_per_atom": 0, "magnetic_order": "antiferromagnetic", "kind_of_order_is_decided_in_this_method": false}, "notes_on_the_results": {"notes": ["No value is given. PBEsol loses or turns 46% of its moments, so the response would be of another state than the ground state's. Either state may be the real one.", "Its moments change by 27% with the smearing and k-points of the linear response, so they are too fragile for it. The run's numbers follow all the same. They may be far off.", "The DFT code relaxed the crystal again in PBEsol, starting from the ground state's magnetic order, where its volume is 7.5% smaller and its cell's proportions change by 3%. The moments within its atoms' spheres are 46% below the ground state's. Linear response gave its harmonic phonons and their coupling to each spin's electrons, on a mesh that stands for a supercell 14 Å wide.", "With the spins held as they came out, the Boltzmann equation gives a perfect crystal 104 μΩ cm from phonons at 300 K, as the inverse of its mean conductivity. It is 148 in the plane of a and b, and 65.0 along c. The mean free path, weighted by the current, is 3.20 nm.", "Carriers, in PBEsol: those of each spin have a plasma energy of 0.97 eV and 1.02 states per eV per atom, with λ = 0.14 and λ_tr = 0.16. λ_tr counts each collision by how much it turns the current.", "The two spins conduct alike along every direction, so the current isn't polarised.", "By Drude's formula, the resistivity is scaled from the plasma energies on the Fermi surface's mesh to the converged ones. On half as many points along each axis of that mesh, it differs by up to 13%. For a spin that carries much of the current, the density of states on the mesh for the Fermi surface is 4% above the converged one, so λ is probably about as much too high. The phonons' own mesh wasn't refined. At q = (0.25, 0.25, 0), q = (0.25, 0.25, 0.5), q = (0.5, 0, 0) and q = (0.5, 0, 0.5) in the reciprocal axes of the cell that is given, where a distortion would double the magnetic cell, the phonons are merely interpolated, so an instability there could be missed.", "The remaining notes are on the crystal's structure and ground state.", "The magnetic order is undecided, since the lowest states are too close to rank with confidence."], "on_the_method": {"known_error": "It leaves out magnons and disorder of the spins, and in our tests it gave 0.24 to 0.79 times the measured resistivities of seven magnets that are ordered at 300 K, and Fe's current a polarisation of 21%, against 77% measured in a film (arXiv:2412.20531), but no crystal in those tests has f electrons among its bands. Those runs had passed the checks that this one failed."}}, "run_times": {"this_property": ["PBEsol single point (20 atoms, 24 k-points, spin-polarised): 15 s on 4 vCPUs (AMD EPYC).", "PBEsol single point (20 atoms, 192 k-points, spin-polarised): 19 s on 16 vCPUs (AMD EPYC).", "PBEsol relaxation (20 atoms, 80 k-points, spin-polarised, 6 steps): 22 s on 16 vCPUs (AMD EPYC).", "PBEsol DFPT electron–phonon coupling with its ground state and Boltzmann resistivity (20 atoms, 32 k-points, 4-point q-mesh, 864-point fine k- and q-mesh, spin-polarised): 4.7 h on 60 vCPUs (Intel Xeon).", "Together these used 282 vCPU-hours."]}}